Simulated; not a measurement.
{"formula": "Yb2MnS4", "space_group": "Fd-3m", "property": "surface energy and work function", "of": {"face": "(1 1 1)", "termination": "half a plane of Yb, with Mn at 0.79 Å beneath it as cut"}, "method": {"name": "r²SCAN on a slab", "program": "dft"}, "notes": ["The cut leaves half of one plane on each side, and a face that ends in a whole plane can have very different values.", "The cut breaks 5.8 Yb–S (2.70 Å) and 3.9 Mn–S (2.42 Å) bonds per nm², for the two new faces together.", "The slab is bare and stoichiometric. A learned potential (PET-OMat) chose its cut and starting positions, from which r²SCAN relaxed it.", "The values leave out spin–orbit coupling.", "The remaining notes are on the crystal's structure and ground state.", "r²SCAN binds trivalent Yb too weakly, by about 0.6 eV for each Yb atom beyond its usual error, and divalent YbCl₂ by 0.4, in our tests against measurement. It also puts Yb's filled 4f levels too high, which narrows the gap of a compound of divalent Yb or closes it.", "r²SCAN can give a metal moments that are too large, or that the real one lacks, and can choose the wrong order."], "caution": "Some of these results are doubtful; see the notes after them.", "values": {"surface_energy_J_per_m2": null, "work_function_eV": null}, "structure": {"origin_choice": 2, "cell": {"a": 10.935}, "sites": [["Yb", "16c", 0, 0, 0], ["Mn", "8b", 0.375, 0.375, 0.375], ["S", "32e", 0.2469, 0.2469, 0.2469]], "relaxed_in": "r²SCAN", "starting_structure": "a calculated one from the Materials Project", "slab": {"atoms": 56, "thickness_A": 12.6, "surface_cell": {"a": 7.73, "b": 13.37, "gamma": 90.2}}}, "ground_state": {"method": "r²SCAN", "program": "dft", "energy_above_hull_meV_per_atom": 54, "magnetic_order": "ferrimagnetic"}, "notes_on_the_results": {"notes": ["More than 3.5 Å below the face, neighbouring atoms move 0.7 Å against each other as the slab relaxes, so it may no longer be a piece of this crystal. So its figures are unreliable, and none is given as a value.", "The remaining notes are on the crystal's structure and ground state.", "In its magnetic order, a distortion strains the crystal by up to 0.3%, which is averaged out in the structure that is given.", "With an open 4f shell on Yb, the crystal may really have a gap: in our tests r²SCAN left none in NaYbS₂, to which HSE06 gave 2.2 eV."], "on_the_method": {"known_error": "None applies, since it gives no value."}}, "run_times": {"this_property": ["The learned potential PET-OMat, first guess at the structure, which DFT may not use (14 atoms): 11 s on 4 vCPUs (AMD EPYC).", "The learned potential PET-OMat, screening and relaxations of candidate slabs, 3 runs (at most 96 atoms): from 80 s (1 face) to 2.4 min (8 faces) on 16 vCPUs, summing to 5.7 min.", "r²SCAN relaxation in a fixed cell, 4 runs (spin-polarised, cell with vacuum): from 13 min (56 atoms, 15 k-points, 13 steps) to 21 min (42 atoms, 20 k-points, 19 steps) on 16 vCPUs (AMD EPYC), summing to 63 min.", "r²SCAN single point, 7 runs (spin-polarised): from 4.5 min (42 atoms, 35 k-points, cell with vacuum) to 20 min (28 atoms, 385 k-points) on 16 vCPUs, summing to 69 min.", "Together these used 37 vCPU-hours.", "These runs were for 4 cuts of its faces together."]}}